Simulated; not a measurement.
{"formula": "YbFe2O4", "space_group": "R-3m", "property": "a calculation that gave no result", "of": "relaxed structure and ground state", "method": {"name": "BEEF-vdW", "program": "VASP 6.6.1", "in_general": "The crystal is relaxed with density functional theory in VASP, a plane-wave PAW code, using BEEF-vdW, a nonlocal van der Waals functional that was trained on molecules, solids and surfaces, with spin. DFT starts from a learned potential's guess (PET-MAD or PET-OMat) where that lies near the starting structure, and from the starting structure too where the guess goes far. A few collinear magnetic orders are tried wherever a moment survives, and the relaxation keeps the starting symmetry unless such an order lowers it. All this is at 0 K, for perfectly ordered crystals, without zero-point energy, spin–orbit coupling or a Hubbard U. VASP gives the energies, forces and stresses, and our own optimiser moves the atoms and the cell, with the stress corrected for the finite cutoff."}, "notes": ["Its times may leave out other runs that it had begun."], "structure": {"relaxed_in": null, "starting_structure": "a measured one from the Crystallography Open Database", "before_relaxation": {"space_group": "R-3m", "cell": {"a": 3.455, "c": 25.054}, "sites": [["Yb", "3a", 0, 0, 0], ["Fe", "6c", 0, 0, 0.215], ["O", "6c", 0, 0, 0.1292], ["O", "6c", 0, 0, 0.2925]]}}, "notes_on_the_results": {"notes": ["The electrons did not reach self-consistency."]}, "run_times": {"this_calculation": ["VASP, BEEF-vdW single point, 23 runs: from 97 s (7 atoms, 169 k-points, light settings) to 2.7 h (14 atoms, 242 k-points, spin-polarised) on 16 vCPUs, summing to 17 h.", "The learned potential PET-OMat, finite-difference Hessian to precondition DFT's relaxation, 4 runs: from 13 s (7 atoms) to 22 s (14 atoms) on 4 vCPUs (AMD EPYC), summing to 77 s.", "VASP, BEEF-vdW relaxation, 3 runs (spin-polarised): from 1.7 h (14 atoms, 169 k-points, 5 steps) to 2.9 h (7 atoms, 338 k-points, 7 steps) on 16 vCPUs, summing to 6.5 h.", "VASP, BEEF-vdW single point, with its SCF unconverged, 5 runs (14 atoms, spin-polarised): from 68 min (98 k-points, light settings) to 4.0 h (288 k-points) on 16 vCPUs, summing to 12 h.", "VASP, check of an input that wasn't run, unfinished, 6 runs: 2 s each on 16 vCPUs, summing to 12 s.", "VASP, BEEF-vdW relaxation, with its SCF unconverged, 4 runs (14 atoms, spin-polarised): from 1.7 h (135 k-points) to 4.3 h (169 k-points) on 16 vCPUs, summing to 13 h.", "Together these used 775 vCPU-hours."]}}